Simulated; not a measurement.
{"formula": "Ag3FeO4", "space_group": "I-42m", "property": "magnetic ground state among collinear orders", "method": {"name": "r²SCAN+U (U = 2.5 eV on Fe)", "program": "dft", "known_error": "On oxides and halides with a U in our tests, it told rightly whether a magnet has a net moment or is an antiferromagnet in 158 of 184, missed measured ordered moments by 0.3 μB on average, and gave an order to 10 of 11 that really have none. Its competing phases and elements may have used any of our builds. Put on one zero, their energies agreed within 0.13 meV per atom in nine of ten, but about one magnetic run in fifty ended in another state."}, "notes": ["The moments are spins alone, and a site's is that within a sphere whose radius is about 0.4 of its atom's shortest bond.", "A label such as Ag1 counts that element's sites, in the structure's order.", "The polarisation is averaged over about 0.1 eV."], "caution": "Some of these results are doubtful; see the notes after them.", "structure": {"cell": {"a": 4.959, "c": 9.555}, "sites": [["Ag", "2a", 0, 0, 0], ["Ag", "4d", 0, 0.5, 0.25], ["Fe", "2b", 0, 0, 0.5], ["O", "8i", 0.2171, 0.2171, 0.3943]], "relaxed_in": "r²SCAN+U (U = 2.5 eV on Fe)", "starting_structure": "a calculated one from the Alexandria database"}, "values": {"magnetic_order": "ferromagnetic", "kind_of_order_is_decided_in_this_method": true, "net_moment_μB_per_formula_unit": 3.0, "magnetisation_T": 0.3, "site_moments_μB": {"Ag1": -0.23, "Ag2": -0.18, "Fe": 3.44, "O": -0.09}, "spin_polarisation_at_fermi_level_percent": 99, "whole_band_gap_of_the_insulating_spin_eV": 0.96, "list_of_orders": [{"order": "parallel spins", "energy_meV_per_magnetic_atom": 0}, {"order": "spins opposed in none of the Fe–Fe pairs at 4.96 Å and all at 5.93 Å", "energy_meV_per_magnetic_atom": 140}, {"order": "spins opposed in all of the Fe–Fe pairs at 4.96 Å and half at 5.93 Å", "energy_meV_per_magnetic_atom": 169}, {"order": "no moments", "energy_meV_per_magnetic_atom": 1838}]}, "ground_state": {"method": "r²SCAN+U", "program": "dft", "energy_above_hull_meV_per_atom": 211}, "notes_on_the_results": {"notes": ["By their coarse meshes of k-points, the list's energies can be several meV off.", "This is the lowest state found from 19 collinear starts. The list's distances and energies, per Fe, are from rougher runs with fewer k-points, on the structure relaxed from parallel spins. With the two compared states relaxed and with the full k-points, the best other state lies 136 meV per Fe higher.", "The Fe ions lie on a symmetry axis and, by a rough count from the net moment, may have their d level partly filled. Uniform strains that split it led to no clearly lower state, but no run started from a Jahn–Teller distortion that alternates from ion to ion. So r²SCAN+U could have missed a gap that needs such a distortion, or an order of the orbitals or charges.", "The electrons with a U may settle in several states, and this is the lowest that a search found in this cell.", "It is a half-metal, with its gap in the minority spin.", "The crystal comes out as a metal with its U, which suits insulators: a U favours moments, and an order of charges or orbitals that would open a gap can be missed."]}}